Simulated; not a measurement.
{"formula": "Mn2PdN", "space_group": "R-3m", "property": "plasma frequency and Fermi velocity", "method": {"name": "r²SCAN", "program": "The DFT code and BoltzTraP2 26.3.1", "known_error": "In our tests on 28 metals, its plasma frequencies missed the measured ones by 13% in the median and were mostly too high, most of all in the magnets Fe and FeSn, at 1.7 and 2.6 times the measured."}, "notes": ["BoltzTraP2 interpolated the bands from 2168 irreducible k-points. The sums over the Fermi surface are at 300 K, without spin–orbit coupling, averaged over magnetic domains. The plasma frequency is Drude's, unscreened. All electrons are taken to have one mean free path λ, which isn't calculated. Correlations that make electrons heavier are left out.", "These are the figures of the magnetic order that is given, and can change much with that order.", "The remaining notes are on the crystal's structure and ground state.", "A non-collinear magnetic order, of which none was calculated, may be lower.", "r²SCAN can give a metal moments that are too large, or that the real one lacks, and can choose the wrong order.", "r²SCAN's large moments on Mn made several metals' volumes over 5% too large in our tests."], "caution": "The crystal's structure or ground state is in some doubt; see the notes after the results.", "values": {"plasma_frequency_eV": 2.6, "rms_fermi_velocity_1e5_m_per_s": 3.46, "resistivity_times_mean_free_path_1e-16_ohm_m2": 28.1, "lowest_plasma_frequency_eV": 2.16, "highest_plasma_frequency_eV": 2.8, "resistivity_times_mean_free_path_along_best_axis_1e-16_ohm_m2": 25.5, "resistivity_times_mean_free_path_along_worst_axis_1e-16_ohm_m2": 35.1}, "structure": {"cell": {"a": 2.925, "c": 19.773}, "sites": [["Mn", "6c", 0, 0, 0.2257], ["Pd", "3a", 0, 0, 0], ["N", "3b", 0, 0, 0.5]], "relaxed_in": "r²SCAN", "starting_structure": "a calculated one from the Alexandria database"}, "ground_state": {"method": "r²SCAN", "program": "dft", "energy_above_hull_meV_per_atom": 71, "magnetic_order": "antiferromagnetic"}, "notes_on_the_results": {"notes": ["The plasma frequency is 2.80 eV in the ab plane and 2.16 along c, with a root mean square of 2.60. On their own k-mesh, these sums have 0.27 states per eV and atom at the Fermi level.", "The resistivity times λ is 25.5 × 10⁻¹⁶ Ω m² in the ab plane and 35.1 along c, with a harmonic mean of 28.1.", "The remaining notes are on the crystal's structure and ground state.", "In its magnetic order, a distortion strains the crystal by up to 0.9% and shifts atoms by up to 0.05 Å, which is averaged out in the structure that is given."]}, "run_times": {"this_property": ["r²SCAN single point with band energies, 12 runs (16 atoms, 1,568 k-points, spin-polarised): from 73 s (bands at 434 k-points) to 3.8 min (bands at 384 k-points) on 16 vCPUs, summing to 33 min.", "BoltzTraP2, band interpolation and Boltzmann transport, 4 runs (16 atoms, 12 bands): from 3 s (124 irreducible k-points) to 27 s (2,168 irreducible k-points) on 4 vCPUs (AMD EPYC), summing to 41 s.", "Together these used 8.8 vCPU-hours."]}}